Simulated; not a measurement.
{"formula": "BaCa(CO3)2", "space_group": "P2_1/m", "property": "point defect", "of": {"defect": "Ca vacancy"}, "method": {"name": "r²SCAN supercell at one k-point, searched from several starting structures in PBEsol, corrected for its size, and set against HSE06's band edges", "program": "VASP 6.6.1, with our DFT code for the band edges and the permittivity, and pydefect 0.10.1 for the correction", "known_error": "This sort of defect wasn't checked systematically, but donors' levels deeper than 0.1 eV were 0.4 eV from measured ones on average, and anion vacancies' 0.6 eV, and localised holes were up to 0.8 eV too deep; formation energies were 0.5 eV off for Schottky and Frenkel pairs, nearly all in halides, and a like calculation of neutral oxygen vacancies was 0.8 eV off."}, "notes": ["Charges from +2 to −2 were calculated, in a supercell of 80 atoms whose images lie 10.3 Å apart. There, at one mean-value k-point, away from Γ, VASP relaxed 34 defect structures with PBEsol, and then, with r²SCAN, the best at each charge that the defect held. A relaxation stops, often at its first step in the second functional, once it is predicted to gain under 4 meV more in the first or 8 meV in the second, and that gain is counted. One that runs out of steps may have up to 50 meV left. The size correction (after Kumagai and Oba) uses a static permittivity of 7.4 to 9.6 by axis.", "The remaining notes are on the crystal's structure and ground state.", "The gap in r²SCAN is typically 20 to 30% too narrow, by our tests."], "caution": "Some of these results are doubtful; see the notes after them.", "structure": {"cell": {"a": 6.541, "b": 5.249, "c": 8.094, "beta": 106.21}, "sites": [["Ba", "2e", 0.2102, 0.25, 0.3518], ["Ca", "2e", 0.3038, 0.25, 0.8767], ["C", "2e", 0.7478, 0.25, 0.399], ["C", "2e", 0.7531, 0.25, 0.8854], ["O", "2e", 0.64, 0.25, 0.5085], ["O", "2e", 0.9374, 0.25, 0.8638], ["O", "4f", 0.1923, 0.5382, 0.6538], ["O", "4f", 0.3475, 0.5394, 0.1064]], "relaxed_in": "r²SCAN", "starting_structure": "a measured one from the Crystallography Open Database"}, "values": {"host_band_gap_eV": 6.72, "stable_charges": [0, -1, -2], "further_charges_may_be_stable": true, "transition_levels": [{"charges": "0/-1", "above_valence_band_eV": null, "below_conduction_band_eV": null}, {"charges": "-1/-2", "above_valence_band_eV": 2.1, "below_conduction_band_eV": 4.63, "kind": "hole localised at the defect"}], "formation_energy_with_fermi_level_at_valence_band_top_eV": {"0": null, "-1": 4.1, "-2": 6.19}, "formation_energy_with_fermi_level_in_mid_gap_eV": -0.53, "growth_for_these_energies": {"favours_the_defect": "most", "chemical_potentials_from_elements_at_0_K_eV": {"Ca": -7.0}, "in_equilibrium_with": ["O₂ gas at 1000 K and 1 bar", "solid BaCO₃ from the Materials Project", "solid CO₂ from the Materials Project"]}, "opposite_growth": {"chemical_potentials_from_elements_at_0_K_eV": {"Ca": -3.56}, "in_equilibrium_with": ["elemental C", "solid BaCO₃ from the Materials Project", "solid CaO from the Materials Project"], "adds_to_formation_energy_eV": 3.44}, "unpaired_electrons": {"-1": 1, "-2": 0}, "capture_of_a_carrier": {"charge_before": -1, "captures": "electron", "zero_phonon_line_eV": 4.63, "relaxation_energy_eV": 1.15, "mean_phonon_energy_meV": 78, "huang_rhys_factor": null, "classical_barrier_to_nonradiative_capture_eV": 2.61, "emission_peak_if_radiative_eV": 3.47, "emission_width_at_300_K_eV": 0.74}}, "ground_state": {"method": "r²SCAN", "program": "our DFT code", "energy_above_hull_meV_per_atom": 0, "magnetic_order": "none"}, "notes_on_the_results": {"notes": ["Aligned by the mean electrostatic potential, HSE06's valence-band top lies 0.87 eV below r²SCAN's, and its conduction-band bottom 0.47 eV above r²SCAN's, whose gap is 5.38 eV with the supercell's settings. Unless it is said below, a deep level stays put while those edges move, so its depth changes by that edge's shift.", "The level (0/−1) isn't given: a further hole may well be held like the one before it, but this method can't show how deeply. At the level (−1/−2) the hole is localised on and around one O (one with 1 Ba, 1 C and 1 Ca neighbours). Its energy is taken from the orbital that it empties, in the distorted cell with that orbital filled, since r²SCAN would spread it out, and moves with the valence-band top from r²SCAN to HSE06. It isn't known whether the defect can turn positive.", "At a charge of −2, its 7 nearest O (at first 2.31 to 2.50 Å away) move about 0.2 Å outwards. At a charge of −1 the defect has the localised hole. 44% of its orbital is on one O, with 53% in all on two more O nearby. The first O's bond to C, of 1.28 Å, hardly changes, its bond to Ca, of 2.26 Å, lengthens by 0.18 Å, and its bond to Ba, of 2.74 Å, lengthens by 0.20 Å.", "At a charge of 0 it or the atoms near it can rearrange, but the best such structure that was found misses being stable by 0.59 eV where it comes nearest: one O atom nearby moves 1.7 Å, and then has 1 C at 1.42 Å and 1 O at 1.49 Å, while one other O atom moves 1.0 Å.", "At a charge of −1 the defect can capture an electron from the conduction-band bottom, which frees 4.63 eV. The atoms then move, by 4.5 amu^½ Å in mass-weighted distance, and give 1.15 eV to phonons, so the emission peaks at 3.47 eV. Of that relaxation, 0.38 eV is the correction for the cell's size, mostly for the ions' polarisation beyond it. The motion and its forces are only those within the cell. By the forces that set off that motion, the phonons' mean energy is 78 meV, and so the Huang–Rhys factor is 15. That makes the band 0.70 eV wide at half its height in the cold, and 0.74 eV at 300 K. The two states' parabolas cross 2.6 eV up, which is the classical barrier to capture without light. Any error in HSE06's gap passes into these energies. Stiff modes rule the phonons' mean energy, and far softer ones the atoms' motion, so that Huang–Rhys factor can't be trusted. The electron is taken from its band's edge, though by this method it first traps itself in this crystal, by 1.86 eV, which would lower the zero-phonon line by as much. In our tests in GaN, this method's emission peaks were 0.15 to 0.9 eV too low.", "At a charge of +2 and 0 at least one starting structure didn't settle, or rearranged the whole cell, and is left out. At a charge of 0 or above, the vacancy's holes can bond the anions around it in many ways. So further starting structures brought those anions together, or moved one towards the empty site. The most promising new structures, if any, were also relaxed in r²SCAN, and count where it finds them clearly lower. A still lower one isn't ruled out.", "These further numbers aren't settled. By r²SCAN's own states, at +2, +1, 0 and −2, without the trapped one, (0/−2) lies 0.88 eV above the valence-band top.", "With the Fermi level at the conduction-band bottom, Ba on Ca's site and a distant vacancy of Ba together cost 1.1 eV less, so there this vacancy may turn into such a pair. By this method a hole also traps itself in the perfect crystal, by 0.83 eV, so no more than the rest of its depth binds it to the defect.", "These numbers aren't settled, and are only for information. With the Fermi level at the valence-band top, the formation energy came out at 3.85 eV or less at a charge of 0. A bound isn't a run's energy, but that of the next charge with a weakly bound carrier added.", "O₂ is taken as no richer than at 1000 K and 1 bar, and all else is at 0 K. With the Fermi level less than 3.63 eV below the conduction-band bottom its energy is below zero, so it would form until it had pushed the Fermi level back.", "Only the nearest neighbours are listed, so longer bonds may be left out. HSE06 often makes so wide a gap too narrow, by a few tenths of an eV or, in the widest, by over 2 eV, so levels may lie further from one edge or both than is given, and one just inside the true gap may be missed. The edges' error also passes into the formation energies of charged states, and of those with a shallow or localised carrier."]}, "run_times": {"this_property": ["Our DFT code, r²SCAN single point (20 atoms, 36 k-points): 9 s on 4 vCPUs (AMD EPYC).", "Our DFT code, HSE06 single point with band energies (20 atoms, 24 k-points, bands at 2 k-points): 53 s on 16 vCPUs (AMD EPYC).", "Our DFT code, r²SCAN single point with band energies (20 atoms, 72 k-points, bands at 4 k-points): 15 s on 4 vCPUs (AMD EPYC).", "Our DFT code, r²SCAN DFPT Γ-point phonons, permittivity and Born charges with their ground state (20 atoms, 36 k-points, further k-points of its own for the field's response): 36 s on 16 vCPUs (AMD EPYC).", "pydefect, finite-size charge corrections, 26 runs: 1 to 5 s each on 4 vCPUs, summing to 59 s.", "Its runs, timed or not, include those on the perfect crystal, and any on an element, but not those behind its hull of competing phases."]}}